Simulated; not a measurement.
{"subject": "A step of wet etching: the Si–Si bond of SiH₂F–SiH₃, attacked in water by H₂SO₅, as an oxidant, with 3 further water molecules", "context": "The cluster is a free molecule that stands for one site of silicon, with no lattice to hold it. The etchant is met in sulfuric acid with H₂O₂. Clusters and etchants are crossed systematically, so this needn't be a workable etch, and one step's rate isn't a film's etch rate.", "cluster_smiles": "F[SiH2:1][SiH3:2]", "etchant_smiles": "[OH:3][O:4]S(O)(=O)=O", "numbered_atoms": "1 is the centre, 2 leaves it, and 3 or an atom like it attacks, and parts from 4. Protons on N, O, S and halogens are free to move, so the names are of the starting forms.", "total_charge": 0, "method": {"search": "A learned potential (OrbMol-v2), with a correction for the solvent that we fitted to DFT, searched at random for the complexes, intermediates and saddles, with protons passing directly or by way of the other molecules. It kept only paths on which the named etchant breaks the named bond, though a water may bind the centre too, and which leave the cluster's other bonds whole. So an attack by another of the molecules, on another bond or on a capping group may be faster. Most of that search ran on a quicker network that we taught to copy the potential, which then refined the lowest. All structures are closed shells, so no path by way of radicals, or of the solid's own electrons and holes, was searched.", "structures_and_vibrations": "B3LYP-D4 in PySCF, in a C-PCM continuum of water with SMD's radii (but at least 2 Å for metals), then converged the lowest candidates, followed each saddle downhill to both its ends by relaxations in short steps, and gave the vibrations, by differences of its forces. Its basis is def2-SVP on H to F, and def2-TZVP on heavier atoms without the main groups' f functions, with diffuse functions on N, chalcogens and halogens. Every structure, vibration and energy here is from DFT or beyond. ", "energies": "Final energies are single points by PySCF, in the def2-TZVPD basis with density fitting, in SMD's continuum of water at 25 °C, with SMD18's radii for Br and I and at least 2 Å for each metal. Elements past Kr have def2's scalar-relativistic core potentials, and there is no other relativity, no spin–orbit coupling and no counterpoise correction. The second continuum is C-PCM, with 1.2 times the van der Waals radii (1.32 Å for H, and at least 2.4 Å for metals) and no surface tensions. The values in a vacuum are on the same structures. There most ions with two or more negative charges don't bind their last electrons, which only the basis holds in. CCSD(T) is a composite estimate of its basis limit in a vacuum, with ωB97M-V's solvation energy added: Hartree–Fock in quadruple zeta, MP2's correlation extrapolated from triple and quadruple zeta (both by PySCF), and Psi4's DLPNO-CCSD(T) less its local MP2 in triple zeta, with its normal cut-offs, but for a tight one on pairs and looser ones on triples. The bases are jun-cc-pV(n+d)Z for H, B to F and Al to Cl, cc-pwCVnZ for the d block, and aug-cc-pwCVnZ less its highest diffuse shell for the heavier p block, with core potentials from Cu on. The d block's outer cores and the heavier p block's d shells are correlated, and other cores are frozen. On 14 small reactions of ours, the local approximation was 0.014 eV (0.6% of their mean size) from canonical CCSD(T) on average, and at most 0.04 eV (3%), and bound every complex a little too weakly.", "charges_and_bond_orders": "Charges, Wiberg's bond orders (both in intrinsic atomic orbitals) and frontier levels are ωB97M-V's in SMD. Atoms are numbered by their lines in that point's own structure, and angles are in degrees.", "free_energies": "A free energy adds to each method's energy the zero-point and thermal terms of a rigid rotor and harmonic oscillator, with Grimme's free-rotor entropy for soft modes, at 1 mol/L. Each state is the lowest arrangement that was found for it, with no symmetry number or entropy of conformers, so values are for one bond. Changes of conformer and of hydrogen bonds, the moves of protons away from an intermediate's centre or within the reactants' and products' complexes, and a metal's uptake of water are all taken to be fast.", "barriers_and_rates": "The barrier is the largest rise in free energy along the path, from the separate reactants, their complex, or any intermediate that is reached before that rise's top. B3LYP-D4, with estimated thermal terms, judges which minima off the path are so reached. But where such a minimum seemed deep enough to raise the barrier, and its way in lay within about 30 kJ/mol of that top, ωB97M-V at 25 °C settles it for all methods. Every method's barrier is along the path that is lowest by ωB97M-V, which needn't be its own lowest. Rates are Eyring's, with no tunnelling or recrossing. The continuum is that of pure water at 25 °C at every temperature, which is a rough stand-in for a hot or concentrated bath, and its own entropy is counted in the energy. Bringing molecules together costs a gas's entropy here, so a barrier from the separate reactants probably grows too fast with temperature, by roughly 15 kJ/mol in 100 K, and these rates give no reliable activation energy."}, "known_errors": "These calculations missed their check against measurements, in every method. On 31 measured rates of molecules in water, ωB97M-V's barriers are 13 kJ/mol (17%) off on average, which is over a hundredfold in rate. It orders 49 of 53 clearly different pairs of molecules' rates rightly, but its differences are about as far off as the measured ones are large. Against 19 etch rates of Si, Ge and their compounds, each taken as one site's barrier, it's 27 kJ/mol (30%) off, and orders only 16 of 21 clear pairs rightly, so it doesn't predict selectivities. Its 22 activation energies are 30 kJ/mol (51%) too low on average. No molecule tested an oxidation, fluoride's attack on Si, or any bond of Si or Ge but Si–O, and nothing tested HfO₂, ZrO₂, a low-k film or any III–V compound but AlN. For Si–Si and Si–H bonds, ωB97M-V's barriers are 4 kJ/mol (5%) off on average against five etch rates of silicon, in baths with no oxidant. In our oxidations by peroxides, ωB97M-V is on average 14 kJ/mol (about 12% of the barrier) above CCSD(T) at 100 highest saddles whose O–O is over 1.7 Å, by up to 49, but on average level with it at 292 shorter ones. So a barrier with a long O–O is probably too high, and its choice between two mechanisms with unlike O–O lengths is unreliable. The products' complex is the lowest oxidised form that was found, which may lie further steps beyond the last saddle. In our own tests, three new searches in place of the one, with an earlier and less thorough way of following them up, moved 102 barriers by 4 kJ/mol (6%) on average, 13 of them by over 10, and by at most 26. Converging and vibrating the structures again in a triple-zeta basis on every atom moved 21 smaller cases' barriers by 1.2 kJ/mol (1.4%) on average, and by at most 4. The forces leave out the grid's response. Adding it, on a finer grid, moved 34 structures' free energies by 0.3 kJ/mol on average (0.4% of a typical barrier), and by at most 3.", "separate_reactants": {"about": "The zero of every level is the cluster alone at 1 mol/L, and the etchant together with its waters at 1 mol/L, each in the continuum. That leaves out the coming together of HSO₅⁻ and H₃O⁺ from a dilute bath, whose free energy is +20 kJ/mol by ωB97M-V at 1 mol/L, from three waters round each.", "cluster": {"centre": "Si2", "centre's_charge": 0.93, "centre's_neighbours": [{"atoms": "Si2–Si3", "group": "SiH₃, which leaves", "length_ang": 2.348, "bond_order": 0.98, "charge": 0.37}, {"atoms": "Si2–F1", "group": "F", "length_ang": 1.64, "bond_order": 0.6, "charge": -0.6, "hydrogen_bonds_accepted": 0, "angle_from_the_leaving_atom": 109}, {"atoms": "Si2–H4", "group": "H", "length_ang": 1.483, "bond_order": 0.92, "charge": -0.16, "angle_from_the_leaving_atom": 113}, {"atoms": "Si2–H5", "group": "H", "length_ang": 1.483, "bond_order": 0.92, "charge": -0.16, "angle_from_the_leaving_atom": 113}], "highest_filled_eV": -10.294, "lowest_empty_eV": 0.876}, "etchant_with_its_waters": {"molecules": "HSO₅⁻ + H₃O⁺ + 2 H₂O", "highest_filled_eV": -10.793}}, "mechanism": "oxidation in several steps", "lowest_path_found": [{"point": "the reactants' complex", "molecules": "HSO₅⁻ + Si₂H₅F + H₃O⁺ + 2 H₂O", "free_energy_at_25_C_kJ_per_mol": {"ωB97M-V": 26.0, "PBE0-D3(BJ)": 27.5, "r²SCAN-D4": 28.1, "LC-ωPBE-D3(BJ)": 26.2, "ωB97M-V in C-PCM": 30.4}, "energy_without_thermal_terms_by_ωB97M-V_kJ_per_mol": -26.4, "centre": "Si2", "centre's_charge": 0.9, "centre's_neighbours": [{"atoms": "Si2–Si3", "group": "SiH₃, which leaves", "length_ang": 2.353, "bond_order": 0.97, "charge": 0.36}, {"atoms": "Si2–F1", "group": "F", "length_ang": 1.65, "bond_order": 0.58, "charge": -0.61, "hydrogen_bonds_accepted": 0, "angle_from_the_leaving_atom": 107}, {"atoms": "Si2–H13", "group": "H", "length_ang": 1.479, "bond_order": 0.92, "charge": -0.16, "angle_from_the_leaving_atom": 114}, {"atoms": "Si2–H14", "group": "H", "length_ang": 1.479, "bond_order": 0.92, "charge": -0.16, "angle_from_the_leaving_atom": 115}]}, {"point": "saddle 1", "what": "Between the two ends of its descents, Si2–O4 forms and H23 moves from O4 to O11.", "unstable_mode_per_cm": "111i", "that_mode_mostly_changes": ["O4–H23"], "free_energy_at_25_C_kJ_per_mol": {"ωB97M-V": 79.9, "PBE0-D3(BJ)": 81.0, "r²SCAN-D4": 77.2, "LC-ωPBE-D3(BJ)": 81.0, "ωB97M-V in C-PCM": 97.7}, "energy_without_thermal_terms_by_ωB97M-V_kJ_per_mol": 25.5, "centre": "Si2", "centre's_charge": 0.93, "centre's_neighbours": [{"atoms": "Si2–Si3", "group": "SiH₃, which leaves", "length_ang": 2.359, "bond_order": 0.94, "charge": 0.31}, {"atoms": "Si2–F1", "group": "F", "length_ang": 1.759, "bond_order": 0.42, "charge": -0.69, "hydrogen_bonds_accepted": 0, "angle_from_the_leaving_atom": 91}, {"atoms": "Si2–O4", "group": "O(O)", "length_ang": 1.881, "bond_order": 0.44, "charge": -0.56, "hydrogen_bonds_accepted": 0, "angle_from_the_leaving_atom": 95}, {"atoms": "Si2–H13", "group": "H", "length_ang": 1.495, "bond_order": 0.87, "charge": -0.2, "angle_from_the_leaving_atom": 121}, {"atoms": "Si2–H14", "group": "H", "length_ang": 1.487, "bond_order": 0.89, "charge": -0.2, "angle_from_the_leaving_atom": 118}], "other_changing_bonds": [{"atoms": "O4–H23", "length_ang": 2.328, "bond_order": 0}], "other_imaginary_modes_counted_as_real_per_cm": ["41i"]}, {"point": "intermediate 1", "what": "an adduct", "molecules": "Si₂H₅SO₅F²⁻ + 2 H₃O⁺ + H₂O", "free_energy_at_25_C_kJ_per_mol": {"ωB97M-V": 67.4, "PBE0-D3(BJ)": 64.7, "r²SCAN-D4": 60.1, "LC-ωPBE-D3(BJ)": 66.1, "ωB97M-V in C-PCM": 83.0}, "energy_without_thermal_terms_by_ωB97M-V_kJ_per_mol": 13.2, "centre": "Si2", "centre's_charge": 0.92, "centre's_neighbours": [{"atoms": "Si2–Si3", "group": "SiH₃, which leaves", "length_ang": 2.363, "bond_order": 0.93, "charge": 0.31}, {"atoms": "Si2–F1", "group": "F", "length_ang": 1.737, "bond_order": 0.45, "charge": -0.67, "hydrogen_bonds_accepted": 0, "angle_from_the_leaving_atom": 91}, {"atoms": "Si2–O4", "group": "O(O)", "length_ang": 1.964, "bond_order": 0.37, "charge": -0.49, "hydrogen_bonds_accepted": 1, "angle_from_the_leaving_atom": 85}, {"atoms": "Si2–H13", "group": "H", "length_ang": 1.484, "bond_order": 0.91, "charge": -0.19, "angle_from_the_leaving_atom": 121}, {"atoms": "Si2–H14", "group": "H", "length_ang": 1.482, "bond_order": 0.9, "charge": -0.19, "angle_from_the_leaving_atom": 121}]}, {"point": "saddle 2", "what": "Between the two ends of its descents, Si3–O4 forms, Si2–Si3 breaks, O4–O5 breaks, H19 moves from O11 to O9 and H20 moves from O10 to O12.", "unstable_mode_per_cm": "485i", "that_mode_mostly_changes": ["O4–O5", "Si3–O4"], "free_energy_at_25_C_kJ_per_mol": {"ωB97M-V": 91.7, "PBE0-D3(BJ)": 78.1, "r²SCAN-D4": 49.4, "LC-ωPBE-D3(BJ)": 103.3, "ωB97M-V in C-PCM": 103.6}, "energy_without_thermal_terms_by_ωB97M-V_kJ_per_mol": 48.5, "centre": "Si2", "centre's_charge": 1.01, "centre's_neighbours": [{"atoms": "Si2–Si3", "group": "SiH₃, which leaves", "length_ang": 2.435, "bond_order": 0.76, "charge": 0.34}, {"atoms": "Si2–F1", "group": "F", "length_ang": 1.722, "bond_order": 0.45, "charge": -0.66, "hydrogen_bonds_accepted": 0, "angle_from_the_leaving_atom": 87}, {"atoms": "Si2–O4", "group": "O(O)", "length_ang": 1.807, "bond_order": 0.5, "charge": -0.52, "hydrogen_bonds_accepted": 1, "angle_from_the_leaving_atom": 74}, {"atoms": "Si2–H13", "group": "H", "length_ang": 1.485, "bond_order": 0.89, "charge": -0.2, "angle_from_the_leaving_atom": 124}, {"atoms": "Si2–H14", "group": "H", "length_ang": 1.482, "bond_order": 0.89, "charge": -0.2, "angle_from_the_leaving_atom": 120}], "other_changing_bonds": [{"atoms": "Si3–O4", "length_ang": 2.61, "bond_order": 0.15}, {"atoms": "O4–O5", "length_ang": 1.636, "bond_order": 0.74}, {"atoms": "O9–H19", "length_ang": 1.314, "bond_order": 0.32}, {"atoms": "O10–H20", "length_ang": 1.071, "bond_order": 0.57}, {"atoms": "O11–H19", "length_ang": 1.117, "bond_order": 0.5}, {"atoms": "O12–H20", "length_ang": 1.411, "bond_order": 0.26}], "other_imaginary_modes_counted_as_real_per_cm": ["37i"]}, {"point": "the products' complex", "molecules": "HSO₄⁻ + Si₂H₅OF + H₃O⁺ + 2 H₂O", "free_energy_at_25_C_kJ_per_mol": {"ωB97M-V": -514.1, "PBE0-D3(BJ)": -488.7, "r²SCAN-D4": -494.5, "LC-ωPBE-D3(BJ)": -507.7, "ωB97M-V in C-PCM": -514.0}, "energy_without_thermal_terms_by_ωB97M-V_kJ_per_mol": -572.1, "centre": "Si2", "centre's_charge": 1.43, "centre's_neighbours": [{"atoms": "Si2–Si3", "group": "SiH₃(O), which leaves", "length_ang": 3.089, "bond_order": 0, "charge": 1.01}, {"atoms": "Si2–F1", "group": "F", "length_ang": 1.63, "bond_order": 0.6, "charge": -0.6, "hydrogen_bonds_accepted": 0}, {"atoms": "Si2–O4", "group": "O(Si)", "length_ang": 1.645, "bond_order": 0.73, "charge": -1.0, "hydrogen_bonds_accepted": 1}, {"atoms": "Si2–H13", "group": "H", "length_ang": 1.468, "bond_order": 0.88, "charge": -0.18}, {"atoms": "Si2–H14", "group": "H", "length_ang": 1.466, "bond_order": 0.89, "charge": -0.18}]}], "barrier": {"at_25_C_kJ_per_mol": {"ωB97M-V": 91.7, "PBE0-D3(BJ)": 81.0, "r²SCAN-D4": 77.2, "LC-ωPBE-D3(BJ)": 103.3, "ωB97M-V in C-PCM": 103.6}, "range_over_the_methods_kJ_per_mol": 26.4, "that_range_as_percent_of_ωB97M-V's_barrier": 29, "by_ωB97M-V_it_runs": "from the separate reactants to saddle 2", "its_parts_by_ωB97M-V_kJ_per_mol": {"energy_in_a_vacuum": 71.1, "the_continuum": -22.6, "zero_point_energy": -5.7, "thermal_enthalpy": 1.0, "minus_T_times_entropy": 47.7}, "the_same_rise_by_the_structures'_B3LYP-D4_kJ_per_mol": 78.5}, "rates": [{"celsius": 25, "barrier_by_ωB97M-V_kJ_per_mol": 91.7, "log10_of_the_rate_per_second_with_1_mol_per_L_of_etchant_with_its_parts_together": {"ωB97M-V": -3.3, "PBE0-D3(BJ)": -1.4, "r²SCAN-D4": -0.7, "LC-ωPBE-D3(BJ)": -5.3, "ωB97M-V in C-PCM": -5.4}}, {"celsius": 80, "barrier_by_ωB97M-V_kJ_per_mol": 101.1, "log10_of_the_rate_per_second_with_1_mol_per_L_of_etchant_with_its_parts_together": {"ωB97M-V": -2.1, "PBE0-D3(BJ)": -0.6, "r²SCAN-D4": 0.0, "LC-ωPBE-D3(BJ)": -3.8, "ωB97M-V in C-PCM": -3.9}}, {"celsius": 130, "barrier_by_ωB97M-V_kJ_per_mol": 109.8, "log10_of_the_rate_per_second_with_1_mol_per_L_of_etchant_with_its_parts_together": {"ωB97M-V": -1.3, "PBE0-D3(BJ)": 0.0, "r²SCAN-D4": 0.5, "LC-ωPBE-D3(BJ)": -2.8, "ωB97M-V in C-PCM": -2.8}}], "another_path": {"mechanism": "oxidation in one step", "points": ["the reactants' complex", {"point": "saddle 3", "what": "Between the two ends of its descents, Si2–O4 forms, Si3–O4 forms, Si2–Si3 breaks, O4–O5 breaks, H19 moves from O12 to O7 and H22 moves from O4 to O11.", "unstable_mode_per_cm": "507i", "that_mode_mostly_changes": ["O4–O5", "Si3–O4"], "free_energy_at_25_C_kJ_per_mol": {"ωB97M-V": 97.0, "PBE0-D3(BJ)": 81.0, "r²SCAN-D4": 50.4, "LC-ωPBE-D3(BJ)": 111.6, "ωB97M-V in C-PCM": 118.6}, "energy_without_thermal_terms_by_ωB97M-V_kJ_per_mol": 47.2, "centre": "Si2", "centre's_charge": 1.04, "centre's_neighbours": [{"atoms": "Si2–Si3", "group": "SiH₃, which leaves", "length_ang": 2.45, "bond_order": 0.72, "charge": 0.35}, {"atoms": "Si2–F1", "group": "F", "length_ang": 1.718, "bond_order": 0.46, "charge": -0.65, "hydrogen_bonds_accepted": 0, "angle_from_the_leaving_atom": 86}, {"atoms": "Si2–O4", "group": "O(O)", "length_ang": 1.792, "bond_order": 0.52, "charge": -0.53, "hydrogen_bonds_accepted": 1, "angle_from_the_leaving_atom": 74}, {"atoms": "Si2–H13", "group": "H", "length_ang": 1.481, "bond_order": 0.9, "charge": -0.19, "angle_from_the_leaving_atom": 119}, {"atoms": "Si2–H14", "group": "H", "length_ang": 1.484, "bond_order": 0.89, "charge": -0.2, "angle_from_the_leaving_atom": 124}], "other_changing_bonds": [{"atoms": "Si3–O4", "length_ang": 2.598, "bond_order": 0.17}, {"atoms": "O4–O5", "length_ang": 1.67, "bond_order": 0.7}, {"atoms": "O4–H22", "length_ang": 1.466, "bond_order": 0.21}, {"atoms": "O7–H19", "length_ang": 1.426, "bond_order": 0.24}, {"atoms": "O11–H22", "length_ang": 1.053, "bond_order": 0.61}, {"atoms": "O12–H19", "length_ang": 1.059, "bond_order": 0.58}]}, "the products' complex"], "barrier_at_25_C_kJ_per_mol": {"ωB97M-V": 97.0, "PBE0-D3(BJ)": 81.0, "r²SCAN-D4": 50.4, "LC-ωPBE-D3(BJ)": 111.6, "ωB97M-V in C-PCM": 118.6}}, "net_reaction": {"about": "That bond's reaction with the neutral reagent, between separate molecules in the continuum with no explicit water, each at 1 mol/L but for water, which is pure. The path's own products may differ from these, as by taking up water. Against eight measured equilibria, ωB97M-V's net reactions are 28 kJ/mol (109%) too favourable for the four in which HF replaces a borate's OH, and 6 (47%) off on average for the rest.", "smiles": "F[SiH2][SiH3] + O=S(=O)(O)OO >> F[SiH2]O[SiH3] + O=S(=O)(O)O", "free_energy_at_25_C_kJ_per_mol": {"ωB97M-V": -558.0, "PBE0-D3(BJ)": -531.3, "r²SCAN-D4": -538.7, "LC-ωPBE-D3(BJ)": -549.5, "CCSD(T)": -566.1, "ωB97M-V in C-PCM": -559.5}, "energy_without_thermal_terms_by_ωB97M-V_kJ_per_mol": -565.0}, "starts_in_the_search": 8423, "series": ["Si–SiH₃, with H or F on the centre, in which what changes is the number of F groups on the centre", "SiH₂F–SiH₃ with each etchant"], "structures_ang": {"the separate cluster": ["F 0.768 0.328 -2.106", "Si 0.997 -0.154 -0.556", "Si -1.007 0.138 0.632", "H 2.106 0.674 -0.023", "H 1.417 -1.574 -0.622", "H -2.090 -0.667 0.011", "H -0.794 -0.316 2.031", "H -1.397 1.571 0.634"], "the reactants' complex": ["F -0.877 -1.722 -4.286", "Si -0.437 -1.464 -2.717", "Si -0.528 0.860 -2.359", "O 1.807 -1.099 -0.015", "O 0.374 -1.024 -0.063", "S -0.314 -1.930 1.164", "O -1.694 -1.522 0.978", "O -0.014 -3.311 0.878", "O 0.303 -1.434 2.393", "O 0.253 1.206 2.616", "O 2.113 1.485 0.821", "O -2.070 1.294 1.589", "H -1.421 -2.236 -1.927", "H 0.916 -2.051 -2.611", "H 0.776 1.377 -1.874", "H -0.857 1.542 -3.640", "H -1.583 1.192 -1.369", "H 2.975 1.777 1.163", "H -2.136 0.356 1.309", "H 0.961 1.441 1.926", "H 0.307 0.205 2.691", "H 1.922 2.065 0.064", "H 2.027 -0.184 0.310", "H -0.683 1.373 2.193", "H -2.121 1.806 0.765"], "saddle 1": ["F -2.044 2.649 -1.323", "Si -1.387 1.358 -0.324", "Si -3.024 1.746 1.329", "O -0.435 0.101 0.702", "O -1.255 -1.070 1.017", "S -0.524 -2.400 0.452", "O 0.805 -2.442 1.073", "O -1.421 -3.440 0.887", "O -0.436 -2.259 -1.006", "O 2.624 0.693 -0.852", "O 2.236 -0.349 1.481", "O 1.216 -0.877 -2.346", "H -0.057 2.038 -0.257", "H -1.687 0.335 -1.361", "H -4.394 1.436 0.820", "H -3.050 3.188 1.716", "H -2.847 0.970 2.588", "H 1.704 -1.204 1.294", "H 0.571 -1.421 -1.754", "H 3.546 0.807 -1.142", "H 2.224 1.581 -0.861", "H 2.464 0.062 0.572", "H 1.573 0.258 1.870", "H 1.791 -0.261 -1.767", "H 1.807 -1.501 -2.807"], "intermediate 1": ["F -3.104 2.356 -1.252", "Si -2.172 1.259 -0.281", "Si -0.229 2.576 -0.561", "O -1.009 0.079 0.774", "O -1.770 -1.057 1.281", "S -1.085 -2.482 0.827", "O 0.162 -2.592 1.575", "O -2.119 -3.411 1.209", "O -0.860 -2.387 -0.619", "O 2.707 -0.015 -0.197", "O 1.172 -0.119 1.937", "O 1.000 -1.102 -1.803", "H -3.037 1.406 0.916", "H -2.447 0.097 -1.158", "H -0.573 4.019 -0.430", "H 0.307 2.376 -1.938", "H 0.884 2.295 0.385", "H 1.084 -1.096 2.074", "H 0.263 -1.585 -1.273", "H 3.537 -0.521 -0.158", "H 2.957 0.886 -0.469", "H 1.849 -0.023 1.194", "H 0.233 0.103 1.480", "H 0.581 -0.406 -2.344", "H 1.670 -0.655 -1.168"], "saddle 2": ["F 0.230 -2.885 -2.651", "Si 0.302 -1.358 -1.857", "Si -1.304 -2.252 -0.261", "O -0.012 -0.024 -0.679", "O 0.874 1.328 -0.932", "S 1.705 1.633 0.382", "O 2.470 2.802 0.014", "O 0.774 1.802 1.488", "O 2.589 0.456 0.618", "O -2.203 1.314 -0.692", "O 1.800 -1.534 1.767", "O -1.697 2.920 1.126", "H -0.081 -0.574 -3.059", "H 1.756 -1.428 -1.577", "H -2.450 -2.783 -1.051", "H -0.603 -3.402 0.374", "H -1.858 -1.406 0.824", "H -1.344 0.747 -0.733", "H 2.147 -0.613 1.241", "H -2.050 2.035 0.085", "H -2.290 1.785 -1.540", "H 2.287 -1.638 2.606", "H -0.794 2.605 1.373", "H 2.003 -2.317 1.220", "H -2.252 2.787 1.912"], "the products' complex": ["F -3.319 -2.086 2.187", "Si -2.695 -0.748 1.496", "Si 0.269 -0.697 2.362", "O -1.073 -1.007 1.409", "O -1.999 1.780 0.319", "S -0.964 1.946 -0.686", "O -0.869 3.283 -1.246", "O -1.018 0.918 -1.750", "O 0.378 1.658 0.119", "O 2.153 -1.451 -1.420", "O -0.331 -1.497 -1.234", "O 2.500 1.271 -1.419", "H -3.035 0.344 2.417", "H -3.269 -0.716 0.147", "H 0.338 -1.741 3.411", "H 1.457 -0.775 1.493", "H 0.131 0.632 2.994", "H -0.626 -0.547 -1.483", "H 1.172 1.567 -0.491", "H 2.378 -0.489 -1.471", "H 2.471 -1.845 -2.248", "H 0.729 -1.516 -1.319", "H -0.559 -1.580 -0.277", "H 3.315 1.609 -1.012", "H 2.464 1.685 -2.298"], "saddle 3": ["F 1.519 2.362 3.116", "Si 1.371 1.784 1.505", "Si -0.228 0.164 2.411", "O 0.811 0.799 0.116", "O 1.611 1.156 -1.306", "S 2.156 -0.200 -1.931", "O 0.960 -0.998 -2.304", "O 2.965 -0.880 -0.937", "O 2.869 0.272 -3.105", "O -2.634 -1.162 -0.712", "O -1.414 1.105 -1.019", "O -0.382 -2.474 -0.830", "H 2.795 1.402 1.366", "H 0.994 3.099 0.928", "H -1.011 -0.735 1.530", "H -1.188 0.934 3.249", "H 0.610 -0.685 3.301", "H -3.280 -1.399 -1.399", "H 0.241 -1.839 -1.406", "H -1.910 1.847 -0.627", "H -3.101 -1.239 0.138", "H -0.501 0.999 -0.507", "H -1.960 0.253 -0.897", "H -1.285 -2.017 -0.747", "H -0.007 -2.547 0.067"]}, "run_times": ["search by a learned potential (OrbMol-v2) plus a model of solvation (25 atoms): 628 s on 32 vCPUs (Intel Xeon).", "convergence of saddles, with the descents to their ends, by B3LYP-D4 in C-PCM water, in PySCF, 3 runs (25 atoms): 782 to 2,546 s each on 8 vCPUs (AMD EPYC, Intel Xeon).", "relaxation of the lowest candidates by B3LYP-D4 in C-PCM water, in PySCF, 4 runs (17 to 25 atoms): 199 to 854 s each on 8 vCPUs (AMD EPYC, Intel Xeon).", "vibrations by B3LYP-D4 in C-PCM water, in PySCF, 7 runs (17 to 25 atoms): 281 to 1,316 s each on 16 vCPUs (AMD EPYC, Intel Xeon).", "def2-TZVPD single points in PySCF, in four functionals in SMD water, and in ωB97M-V also in C-PCM and a vacuum, 11 runs (7 to 25 atoms): 50 to 1,478 s each on 4 vCPUs (AMD EPYC, Intel Xeon).", "search by a learned potential (OrbMol-v2) plus a model of solvation, 4 runs (7 to 9 atoms): 25 to 202 s each on 4 vCPUs (AMD EPYC).", "relaxation of the lowest candidates by B3LYP-D4 in C-PCM water, in PySCF, 4 runs (7 to 9 atoms): 18 to 205 s each on 4 vCPUs (AMD EPYC).", "vibrations by B3LYP-D4 in C-PCM water, in PySCF, 4 runs (7 to 9 atoms): 65 to 151 s each on 4 vCPUs (AMD EPYC).", "search by a learned potential (OrbMol-v2) plus a model of solvation (17 atoms): 750 s on 16 vCPUs (AMD EPYC)."]}